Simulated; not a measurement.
{"formula": "Sr3ScIn12", "space_group": "P4/mmm", "property": "orbital make-up of the electronic states", "method": {"name": "r²SCAN, with Löwdin's projections of the states", "program": "our DFT code", "known_error": "In our tests on 61 crystals, our DFT code and VASP agreed within 0.05 eV on a centre and 1 point on a share nine times in ten, but another choice of orbitals often changes a share by 10 to 60% of itself, and typically moves a centre by 0.1 eV, or by 0.3 for an early metal's d and 0.7 for a metal's p."}, "notes": ["Our DFT code projects the states on free atoms' orbitals, made orthogonal by Löwdin's method, and our own script averages over energy, so counts and shares are approximate.", "A shell's centre is the mean energy of the middle 80% of its filled states, over all its element's atoms, and its marks are the means around their 10% and 90% points. Its count includes its share of the bonds, so a formally empty shell has one too.", "Energies are from the Fermi level, and states are counted down to −17 eV. A shell may have gaps between its marks, so its centre is a mean and needn't be a level. Weight in a distant band can pull a mark far out, and the centre too.", "Densities of states are of both spins, and are converged to about 5%, except beside narrow peaks and in dips. Those at the Fermi level are averaged over about 0.1 eV, so beside a steep edge they take in its tail.", "The rest of the states lies in shells that aren't named, such as most elements' outer s, or in no orbital, as between the atoms. Most metals' empty p shells aren't projected on, so their neighbours' counts and shares take in part of that weight.", "The empty d shell of Sr is projected on for the shares, and not for the counts.", "The d shells of Sr and Sc are wide enough to take in part of the neighbours' states, so their weight in the filled states and at the Fermi level can be too high.", "These states are calculated without spin–orbit coupling, which would split In 5p."], "values": {"filled_shells": {"Sc 3d": {"electrons_per_atom": 1.9, "centre_eV": -1.59, "lower_mark_eV": -5.0, "upper_mark_eV": -0.2}, "In 5s": {"electrons_per_atom": 1.3, "centre_eV": -5.04, "lower_mark_eV": -7.9, "upper_mark_eV": -1.8}, "In 5p": {"electrons_per_atom": 2.1, "centre_eV": -2.58, "lower_mark_eV": -6.7, "upper_mark_eV": -0.5}}, "states_at_the_fermi_level_per_eV_per_atom": 0.43, "mean_states_per_eV_per_atom_in_ranges_from_the_fermi_level": {"−1.5 to 0 eV": 0.54, "−0.3 to 0 eV": 0.45, "0 to 0.3 eV": 0.5, "0 to 1.5 eV": 0.51}, "shares_at_the_fermi_level_percent": {"In 5p": 52, "Sr 4d": 17, "In 5s": 15, "Sc 3d": 11, "the rest": 3}, "states_at_the_fermi_level_per_eV_per_atom_of_its_element": {"Sr 4d": 0.4, "Sc 3d": 0.79, "In 5s": 0.088, "In 5p": 0.3}}, "structure": {"cell": {"a": 4.75, "c": 18.924}, "sites": [["Sr", "1a", 0, 0, 0], ["Sr", "2g", 0, 0, 0.2613], ["Sc", "1b", 0, 0, 0.5], ["In", "1c", 0.5, 0.5, 0], ["In", "1d", 0.5, 0.5, 0.5], ["In", "2h", 0.5, 0.5, 0.2517], ["In", "4i", 0, 0.5, 0.1299], ["In", "4i", 0, 0.5, 0.3882]], "relaxed_in": "r²SCAN", "starting_structure": "a calculated one from the Alexandria database"}, "ground_state": {"method": "r²SCAN", "program": "our DFT code", "energy_above_hull_meV_per_atom": 80, "magnetic_order": "none"}, "notes_on_the_results": {"notes": ["Within 1.5 eV of the Fermi level the density of states, per eV and atom and averaged over about 0.1 eV, is highest (0.65) at the upper end of that range. Within 1.5 eV of the Fermi level it is lowest (0.42) at +0.60 eV."]}, "run_times": {"this_property": ["Our DFT code, r²SCAN single point with density of states, 2 runs (16 atoms, 192 k-points, 784-point k-mesh for the density of states): 29 to 55 s each on 16 vCPUs.", "Of these, the runs added for the analysis of the shells (methods run: r²SCAN) used 15 vCPU-minutes.", "Of these, the runs added for the analysis of the Fermi level (methods run: r²SCAN) used 7.7 vCPU-minutes.", "A calculation may also rest on runs that weren't added for it."]}}